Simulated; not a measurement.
{"formula": "Rb3KTl2Cl6", "space_group": "C2/m", "property": "lattice thermal conductivity", "of": {"temperature_K": 300}, "method": {"name": "the phonons' Boltzmann equation with three-phonon, four-phonon and isotope scattering, and wave-like tunnelling between branches, on forces from r²SCAN+rVV10", "program": "The DFT code, phono3py 4.13 and FourPhonon 1.3, with our own scripts for the force constants", "known_error": "In our tests near 300 K, some in PBEsol, crystals that were too anharmonic for this method or had imaginary modes came out at 0.3 to 4 times the measured value."}, "notes": ["Rb and K are ordered here on sites with like surroundings, over which a real sample may mix them at random. The conductivity is the ordered model's. Scattering by disorder is left out, so the disordered alloy's may be several times lower, above all where it mixes unlike masses.", "An element's sites are numbered in the order in which the structure lists them.", "Wavevectors q are in the reciprocal axes of the conventional cell. After ≡ comes the shortest equivalent one.", "The vibrations are calculated without spin–orbit coupling, which can shift them with such heavy atoms.", "The remaining notes are on the crystal's structure and ground state.", "Without spin–orbit coupling, the gap in r²SCAN+rVV10 of a halide of Tl or Pb is typically about 10% too narrow.", "With spin–orbit coupling a gap in r²SCAN+rVV10 is usually too narrow, so it needn't be nearer the real one than the gap without."], "caution": "Some of these results are doubtful; see the notes after them.", "values": {"conductivity_W_per_m_K": null}, "structure": {"cell": {"a": 7.899, "b": 13.669, "c": 7.849, "beta": 109.58}, "sites": [["Rb", "2a", 0, 0, 0], ["Rb", "4g", 0, 0.3305, 0], ["K", "2d", 0, 0.5, 0.5], ["Tl", "4h", 0, 0.1657, 0.5], ["Cl", "4i", 0.2542, 0, 0.7443], ["Cl", "8j", 0.244, 0.3362, 0.7413]], "relaxed_in": "r²SCAN+rVV10", "starting_structure": "a calculated one from the Alexandria database"}, "ground_state": {"method": "r²SCAN+rVV10", "program": "dft", "energy_above_hull_meV_per_atom": 17, "magnetic_order": "none"}, "notes_on_the_results": {"notes": ["The conductivity isn't settled, since in displacements as large as thermal motion's at 300 K the cubic forces are 36.9% of the harmonic ones, and we trust force constants of the lattice at rest only up to 30%. The fitted force constants give no imaginary phonon.", "Its phonons' widths are on average 8.8% of their frequencies, where we trust this perturbation theory only up to 8%. The solution itself came to 0.81 W/(m K), as a mean over directions. That and the figures below may be far off, and count as no values. In our tests, crystals that were too anharmonic mostly came out at 0.4 to 0.9 times their measured conductivities, but CuI at 4 times. The force constants were fitted to the forces in 118 randomly displaced supercells, with Born charges found by perturbation theory with r²SCAN.", "By direction, the solution came to 0.84 W/(m K) along a, 0.82 along b and 0.82 along c, and its principal values are 0.71, 0.82 and 0.89. The lowest lies 32° from the normal to a and b.", "The heat capacity is 1.22 MJ/(m³ K). In displacements as large as classical thermal motion's, the cubic forces are 37% of the harmonic ones. The strongest bonds set that figure, which says little of a loosely held atom. Over all the modes, most of which carry little heat, the phonons' widths are on average 8.8% of their frequencies. Four-phonon collisions make 14% of the scattering of those that carry the heat.", "Half of the heat is carried by phonons below 22 cm⁻¹, and nine tenths below 64, in a spectrum that reaches 185. Half is carried by free paths of over 11 nm, in modes that hold 1.6% of the heat capacity. Half is carried by phonons that are faster than 1.4 km/s, and half by those that live longer than 6.9 ps. These medians follow whichever modes still carry the heat, so more scattering can raise them.", "By frequency, in steps of 10 cm⁻¹ from zero, the shares of the heat are 11, 29, 30, 13, 3, 3, 3, 2, 0 and 2%, with 4% above 100. By branch, counted from the lowest at each wavevector, the first 6 carry 38, 24, 13, 4, 2 and 2%, and the other 30 together 17%.", "These are the 8 modes with the largest shares of the heat on this mesh of 810 wavevectors, each with its number of equivalent wavevectors, its frequency, speed and lifetime, and their joint share: branch 1 at q = (1/9, 1/5, 0), ×4, 7 cm⁻¹, 1.4 km/s, 83 ps, 2.1%; branch 1 at q = (0, 1/5, 1/9), ×4, 7 cm⁻¹, 1.4 km/s, 69 ps, 1.7%; branch 1 at q = (0, 1/5, 0), ×2, 5 cm⁻¹, 0.99 km/s, 210 ps, 1.7%; branch 2 at q = (0, 1/5, 1/9), ×4, 12 cm⁻¹, 3.0 km/s, 11 ps, 1.4%; branch 2 at q = (1/9, 1/5, 0), ×4, 12 cm⁻¹, 3.0 km/s, 11 ps, 1.3%; branch 3 at q = (1/9, 0, 0), ×2, 13 cm⁻¹, 2.6 km/s, 22 ps, 1.1%; branch 3 at q = (0, 0, 1/9), ×2, 13 cm⁻¹, 2.5 km/s, 23 ps, 1.1%; branch 2 at q = (1/9, 1/5, 1/9), ×4, 12 cm⁻¹, 2.4 km/s, 15 ps, 0.9%. The modes nearest Γ also stand for the longer waves that the mesh misses, so their shares, and those of the lowest frequencies, depend on the mesh.", "It would be 13% higher without four-phonon scattering, the same with one isotope of each element, and the same by relaxation times. Tunnelling between modes gives 28% of it, or 0.22 W/(m K), which is left out of the shares of the heat above. Our own correction for the longest sound waves, which phono3py's mesh samples poorly, gives 6% of the conductivity. In grains of 100 nm, whose walls scatter every phonon, it is 0.71 W/(m K), or 88% as much. That includes 0.22 W/(m K) of tunnelling, which was calculated again with the walls' scattering added to the modes' widths. Of the heat in those grains, tunnelling aside, half is carried below 25 cm⁻¹ and nine tenths below 70, and the lowest three branches carry 71%. With tunnelling, the conductivity within such a grain is 0.76 W/(m K) along a, 0.70 along b and 0.74 along c. Tunnelling isn't calculated again for the mean values without four-phonon scattering and with one isotope of each element, but is held at 0.22 W/(m K).", "By the fitted force constants, the lowest optical mode at Γ is 38 cm⁻¹, moving the atoms mostly along c, with 97% of its kinetic energy on Tl; and the lowest mode of the waves that double the cell, at the zone-boundary point q = (1, 0, 0) ≡ (0, 1, 0), is 23 cm⁻¹, with 62% of its kinetic energy on Tl, 20% on Rb (20% on Rb2) and 18% on Cl (18% on Cl2). Under 40 cm⁻¹ the fit can be off by tens of cm⁻¹, and can hide a weak instability. A mode can be low because its atoms are heavy, so these shares needn't show which atom is held most loosely.", "At 300 K its phonons are strongly damped. Heat then also shifts their frequencies, which is left out, and can change the value by a third or more.", "A separate calculation of its harmonic spectrum, by frozen waves, found no imaginary mode at its own wavevectors."]}, "run_times": {"this_property": ["Drawing of randomly displaced supercells: 1 s on 4 vCPUs (Intel Xeon).", "r²SCAN+rVV10 single point, 102 runs: from 4 s (36 atoms, 4 k-points) to 23 s (60 atoms, 4 k-points) on 16 vCPUs, summing to 15 min.", "r²SCAN+rVV10 single point, 20 runs: from 23 s (36 atoms, 2 k-points) to 39 s (48 atoms, 2 k-points) on 4 vCPUs (Intel Xeon), summing to 10 min.", "r²SCAN DFPT permittivity and Born charges with their ground state (12 atoms, 3×3×3 k-mesh, further k-points of its own for the field's response): 17 s on 16 vCPUs (AMD EPYC).", "phono3py and FourPhonon, phonon Boltzmann transport with three-phonon scattering and randomly sampled four-phonon processes, after a fit of force constants to given forces (12 atoms, 810 three-phonon q-points): 5.6 min on 16 vCPUs (Intel Xeon).", "Together these used 6.3 vCPU-hours."]}}